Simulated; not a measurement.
{"formula": "Rb2LaHgF8", "space_group": "P-1", "property": "effective masses", "method": {"name": "r²SCAN without spin–orbit coupling or phonons, as the bare bands' conductivity masses, averaged over each edge's carriers at 300 K", "program": "The DFT code and BoltzTraP2 26.3.1"}, "notes": ["A carrier's mass is the harmonic mean over directions.", "The distance to the next band is the least at one k-point, among the states within 0.1 eV of the edge.", "A density-of-states mass is that of one band with both spins which would hold as many carriers.", "Spin–orbit coupling on its heavy atoms can change the masses markedly.", "The moments are held in their order, which a real crystal may have lost at 300 K. Another order, even of nearly the same energy, can halve or double a heavy mass.", "Values are capped at 50 mₑ. A heavier mass is only rough, and the interpolation's noise can make it far too light.", "Coordinates of k are in the reciprocal axes of the conventional cell.", "The remaining notes are on the crystal's structure and ground state.", "r²SCAN can choose the wrong magnetic order, or give one to a crystal that really has none."], "caution": "Some of these results are doubtful; see the notes after them.", "values": {"electron_mass_mₑ": 30, "electron_masses_by_direction_mₑ": {"at 8° from c": 17, "at 9° from a": 28, "normal to the ac plane": "over 50"}, "electron_density_of_states_mass_mₑ": 12, "effective_density_of_conduction_states_at_300_K_per_cm3": 1e+21, "conduction_bottom_at": "zone-boundary point k = (0.5, 0.5, 0)", "distance_to_the_next_conduction_band_of_its_spin_eV": 3.86, "distance_to_the_conduction_bottom_of_the_other_spin_eV": 3.68, "hole_mass_mₑ": 38, "hole_masses_by_direction_mₑ": {"normal to the bc plane": 23, "normal to the ab plane": 34, "along b": "over 50"}, "hole_density_of_states_mass_mₑ": 11, "effective_density_of_valence_states_at_300_K_per_cm3": 9.5e+20, "valence_top_at": "zone-boundary point k = (0, 0, 0.5)", "distance_to_the_next_valence_band_of_its_spin_eV": 0.29, "distance_to_the_valence_top_of_the_other_spin_eV": 0.29}, "structure": {"cell": {"a": 4.104, "b": 6.494, "c": 8.143, "alpha": 86, "beta": 89.49, "gamma": 86.58}, "sites": [["Rb", "2i", 0.4996, 0.5009, 0.7438], ["La", "1a", 0, 0, 0], ["Hg", "1b", 0, 0, 0.5], ["F", "2i", 0.0291, 0.2251, 0.7661], ["F", "2i", 0.0413, 0.1796, 0.2749], ["F", "2i", 0.4146, 0.8084, 0.4828], ["F", "2i", 0.4966, 0.2047, 0.0222]], "relaxed_in": "r²SCAN", "starting_structure": "a calculated one from the Alexandria database"}, "ground_state": {"method": "r²SCAN", "program": "dft", "energy_above_hull_meV_per_atom": 59, "magnetic_order": "ferromagnetic", "kind_of_order_is_decided_in_this_method": false}, "notes_on_the_results": {"notes": ["Electrons, whose edge lies at the zone-boundary point k = (0.5, 0.5, 0): 16.8 mₑ at 8° from c, 27.8 at 9° from a and 220 normal to the ac plane, with a harmonic mean of 30.0. Their density-of-states mass, that of one band with both spins which would hold as many carriers as all their valleys do, is 12.0 mₑ. At the edge's own wavevector, the next band of its spin lies 5.53 eV higher. Among the states within 0.1 eV of the edge, that vertical distance falls to about 3.86 eV. The other spin's edge lies about 3.68 eV higher.", "Holes, whose edge lies at the zone-boundary point k = (0, 0, 0.5): 22.9 mₑ normal to the bc plane, 33.7 normal to the ab plane and 180 along b, with a harmonic mean of 38.0. Their density-of-states mass, that of one band with both spins which would hold as many carriers as all their valleys do, is 11.3 mₑ. At the edge's own wavevector, the next band of its spin lies 0.39 eV lower. Among the states within 0.1 eV of the edge, that vertical distance falls to about 0.29 eV. The other spin's edge lies about 0.29 eV lower.", "The gap of these bands, 0.93 eV, is well under HSE06's, 2.19, so their edges may be other states than the real ones, or have other shapes.", "The remaining notes are on the crystal's structure and ground state.", "The magnetic order is undecided, since the lowest states are too close to rank with confidence.", "At its size, the gap in r²SCAN is typically 20 to 40% too narrow, by our tests, and can be under half the real one."], "on_the_method": {"known_error": "We have no test on magnets or on bands as narrow as its electrons' and holes', whose masses depend strongly on the functional, and whose real carriers often hop as small polarons."}}, "run_times": {"this_property": ["r²SCAN single point with band energies, 4 runs (12 atoms, 216 k-points, spin-polarised): from 29 s (bands at 122 k-points) to 47 s (bands at 320 k-points) on 16 vCPUs (Intel Xeon), summing to 2.6 min.", "BoltzTraP2, band interpolation and Boltzmann transport (12 atoms, 9 bands, 187 irreducible k-points): 4 s on 4 vCPUs (AMD EPYC).", "Together these used 42 vCPU-minutes."]}}